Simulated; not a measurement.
{"formula": "Sc6TeSe3S2", "space_group": "C2/m", "property": "relaxed structure and formation energy", "method": {"name": "r²SCAN", "program": "dft", "known_error": "On compounds other than oxides and halides in our tests, it missed measured formation enthalpies by 0.06 eV per atom and volumes by 1.6% on average. Its competing phases and elements may have used any of our builds. Put on one zero, their energies agreed within 0.13 meV per atom in nine of ten, but about one magnetic run in fifty ended in another state."}, "notes": ["A learned potential took the relaxation's first steps, and DFT finished it. No distortion of lower symmetry was looked for, except any that an order of spins or orbitals brings, so the crystal may be unstable against one.", "The values with spin–orbit coupling rest on a further run, with no atom moved. All the others leave it out.", "The hull is built from a list of measured and predicted phases of these elements, in the same method. Most of those were relaxed by a learned potential and then loosely by DFT, which in a few left the potential's cell as it was.", "In our tests the cohesive energies of 22 transition metals missed by 0.4 eV per atom on average, and a compound carries its elements' errors in proportion.", "The states at the Fermi level are averaged over about 0.1 eV.", "A label such as Sc1 counts that element's sites, in the structure's order.", "Our list of phases has no other structure of this formula, so none was compared."], "structure": {"cell": {"a": 16.85, "b": 3.854, "c": 7.746, "beta": 103.75}, "sites": [["Sc", "4i", 0.1729, 0, 0.5685], ["Sc", "4i", 0.1766, 0, 0.1223], ["Sc", "4i", 0.4859, 0, 0.7201], ["Te", "2a", 0, 0, 0], ["Se", "2c", 0, 0, 0.5], ["Se", "4i", 0.3382, 0, 0.1639], ["S", "4i", 0.3298, 0, 0.659]], "relaxed_in": "r²SCAN", "before_relaxation": {"source": "a calculated one from the Alexandria database", "space_group": "C2/m", "cell": {"a": 16.862, "b": 3.855, "c": 7.781, "beta": 103.52}, "sites": [["Sc", "4i", 0.1724, 0, 0.5691], ["Sc", "4i", 0.177, 0, 0.1219], ["Sc", "4i", 0.4855, 0, 0.72], ["Te", "2a", 0, 0, 0], ["Se", "2c", 0, 0, 0.5], ["Se", "4i", 0.3392, 0, 0.1633], ["S", "4i", 0.3293, 0, 0.6584]]}}, "values": {"formation_energy_eV_per_atom": -1.793, "energy_above_hull_meV_per_atom": 88, "cohesive_energy_eV_per_atom": 5.12, "band_gap_eV": 0.0, "states_at_fermi_level_per_eV_per_atom": 0.58, "unenhanced_sommerfeld_coefficient_mJ_per_K2_per_mol_of_atoms": 1.36, "density_g_per_cm3": 4.75, "volume_Å3_per_atom": 20.36, "magnetic_order": "none", "formation_energy_with_spin_orbit_eV_per_atom": -1.791, "band_gap_with_spin_orbit_eV": 0.0, "states_at_fermi_level_with_spin_orbit_per_eV_per_atom": 0.58, "dimensions_of_bonding": 3, "is_polar": false, "nearest_neighbours_Å": {"Sc–S": 2.56, "Sc–Se": 2.62, "Sc–Te": 2.87}, "neighbours": {"Sc1": "3 S (1 at 2.57 and 2 at 2.60 Å), 3 Se (1 at 2.83 and 2 at 2.87 Å) and 7 Sc at 3.47 to 3.61 Å [ScS₃Se₃ octahedron, angles 84 to 95°]", "Sc2": "2 S at 2.58 Å, 3 Se (1 at 2.66 and 2 at 2.90 Å), 1 Te at 2.90 Å and 3 Sc (1 at 3.47 and 2 at 3.60 Å) [ScS₂Se₃Te octahedron, angles 82 to 97°]", "Sc3": "1 S at 2.56 Å, 3 Se (2 at 2.62 and 1 at 2.89 Å), 2 Te at 2.87 Å and 3 Sc (1 at 3.55 and 2 at 3.61 Å) [ScSSe₃Te₂ octahedron, uneven bonds, angles 83 to 97°]", "Te": "6 Sc (4 at 2.87 and 2 at 2.90 Å)", "Se1": "6 Sc (4 at 2.62 and 2 at 2.83 Å)", "Se2": "6 Sc at 2.66 to 2.90 Å", "S": "6 Sc at 2.56 to 2.60 Å"}, "lowest_mixture_of_other_formulas": [{"formula": "Sc2SeS", "space_group": "P6_3/mmc", "share_of_atoms": 0.667, "formation_energy_eV_per_atom": -2.017, "structure_is_by_analogy": true}, {"formula": "Sc2TeSe", "space_group": "P6_3/mmc", "share_of_atoms": 0.333, "formation_energy_eV_per_atom": -1.611, "structure_is_by_analogy": true}], "energy_above_that_mixture_meV_per_atom": 88}, "notes_on_the_results": {"notes": ["Through its 3 Se and 3 S, Sc1 shares edges with 12 Sc, and corners with 6 Sc (Sc–S/Se–Sc 172 to 180°). Through its 1 Te, 3 Se and 2 S, Sc2 shares edges with 12 Sc, and corners with 6 Sc (Sc–S/Se/Te–Sc 169 to 180°). Through its 2 Te, 3 Se and 1 S, Sc3 shares edges with 12 Sc, and corners with 6 Sc (Sc–S/Se/Te–Sc 169 to 180°).", "The formation energy is relative to hcp Sc (ferromagnetic in r²SCAN, unlike the real metal; the moments lower that metal by about 40 meV per Sc atom), trigonal Te, trigonal Se and orthorhombic S₈.", "No lower state came from starting with parallel or opposed spins."]}, "run_times": {"relaxation_and_ground_state": ["The learned potential PET-MAD, first guess at the structure, which DFT may not use (12 atoms): 13 s on 4 vCPUs (AMD EPYC).", "r²SCAN single point, 2 runs (12 atoms): 19 s (36 k-points, spin-polarised) and 19 s (135 k-points, light settings) on 4 vCPUs (Intel Xeon).", "r²SCAN single point, 11 runs (12 atoms): from 9 s to 22 s (both of those: 135 k-points, spin-polarised, light settings) on 16 vCPUs (Intel Xeon), summing to 3.1 min.", "r²SCAN relaxation (12 atoms, 160 k-points, 6 steps): 31 s on 16 vCPUs (Intel Xeon).", "r²SCAN single point with band energies (12 atoms, 200 k-points, bands at 282 k-points): 13 s on 16 vCPUs (AMD EPYC).", "r²SCAN single point with density of states (12 atoms, 96 k-points, 768-point k-mesh for the density of states): 15 s on 16 vCPUs (Intel Xeon).", "r²SCAN+SOC single point with density of states (12 atoms, 96 k-points, 768-point k-mesh for the density of states): 98 s on 16 vCPUs (Intel Xeon).", "Together these used 96 vCPU-minutes."]}}